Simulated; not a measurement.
{"formula": "TiWN2", "space_group": "P4/mmm", "property": "core-level shift in X-ray photoemission", "of": {"line": "N 1s", "reference": "TiN, in space group 225"}, "method": {"name": "r²SCAN without spin–orbit coupling, with a core electron lifted to the Fermi level on one atom in a supercell of 64 atoms, and the valence electrons relaxed (ΔSCF). Our own script subtracts the reference crystal's result", "program": "VASP 6.6.1", "known_error": "In our tests on 43 lines of metals it missed the measured shifts by 0.3 eV on average, and Pd's and Pt's in intermetallics were about 0.6 too high."}, "notes": ["The sites of N are numbered as the structure lists them, and a value without a site is the mean over its atoms.", "A positive shift is a higher binding energy than the reference's. The initial-state part is from the level's depth in the ground state, and the screening part is positive where the hole is screened less well than in the reference. Satellites, vibrations and surfaces are left out.", "The level's depth is from the crystal's own cell, and the screening part from two runs of the supercell with the same settings, with the hole and without. There the hole's atom is a species of its own, and the others may have softer PAW files.", "The reference was calculated at its measured structure."], "structure": {"cell": {"a": 3.027, "c": 4.275}, "sites": [["Ti", "1a", 0, 0, 0], ["W", "1d", 0.5, 0.5, 0.5], ["N", "1b", 0, 0, 0.5], ["N", "1c", 0.5, 0.5, 0]], "relaxed_in": "r²SCAN", "starting_structure": "an ordered model of a disordered alloy, made by putting other elements into a structure from the Materials Project or the Crystallography Open Database and relaxing it with the learned potential PET-OMat"}, "values": {"binding_energy_from_the_fermi_level_eV": 397.95, "binding_energy_shift_eV": 0.78, "initial_state_part_eV": 0.88, "screening_part_eV": -0.11, "binding_energy_from_the_fermi_level_by_site_eV": {"N1": 398.21, "N2": 397.69}, "binding_energy_shift_by_site_eV": {"N1": 1.04, "N2": 0.52}, "initial_state_part_by_site_eV": {"N1": 1.15, "N2": 0.62}, "screening_part_by_site_eV": {"N1": -0.11, "N2": -0.1}, "counted_from": "the Fermi level", "reference_counted_from": "the Fermi level"}, "ground_state": {"method": "r²SCAN", "program": "our DFT code", "energy_above_hull_meV_per_atom": 317, "magnetic_order": "none"}, "run_times": {"this_property": ["VASP, r²SCAN ground state with its core levels, 2 runs: 46 s (2 atoms, 22×22×22 k-mesh) and 70 s (4 atoms, 5,324 k-points) on 16 vCPUs (AMD EPYC).", "VASP, r²SCAN ΔSCF core-level binding energy from a ground state and a core-hole run, 3 runs: from 6.1 min (54 atoms, 4×4×4 k-mesh) to 19 min (64 atoms, 36 k-points) on 16 vCPUs (AMD EPYC), summing to 37 min.", "Together these used 10 vCPU-hours.", "Its runs, timed or not, include those on its reference."]}}